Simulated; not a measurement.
{"series": "Guests making the same hops into vacancies of amorphous Ta₅₀N₃₂O₁₈, in which only the guest changes", "guest": "Au", "host": "amorphous Ta₅₀N₃₂O₁₈", "what": "One Au atom on a site of Ta, hopping into a vacancy of that site's element beside it. A real glass needn't diffuse by vacancies, which can close up, above all when it's warm.", "method": "Plane-wave PAW DFT in our DFT code, in neutral cells at the host's own lattice, with a Gaussian smearing of 0.1 eV and no vibrational terms. r²SCAN relaxed the atoms to about 0.025 eV/Å, and ran climbing-image elastic bands to 0.06, at the one k-point (¼, ¼, ¼) and without the program's default test that a top has only one unstable direction. Its energies are single points with a search for lower electronic states, on a shifted 2×2×2 mesh, with a smooth cutoff centred on 540 eV, and are extrapolated to no smearing. PBEsol and RPBE have the same structures, scaled to the host's volume in that functional, with no relaxation or search of their own, so a very low barrier can come out negative. They start from r²SCAN's state, or for a foreign guest from V to Ni afresh, with a moment on it.", "search": "The learned potential PET-MAD-S 1.6 tried 24 random vacancies, each with up to three of its nearest like atoms. 22 stayed open at both ends of a hop with a barrier, and each took its easiest such hop. r²SCAN ran 12 of them for the host's own atom, and these are among those that it confirmed. So they aren't a fair sample of all its sites, and probably favour that atom over a guest. A guest starts from that atom's band. The potential also relaxed three bowed paths for it, and r²SCAN ran the lowest that went another way, if that was about as low. Other neighbours' hops, and the vacancy's way back round the guest, weren't tried.", "definitions": "The substitution energy is that of exchanging a host atom for the guest, with both elements as reservoirs. It and the binding count from any lower state to which the host relaxed once its atom was put back (host_settled_by_eV). A vacancy's formation energy is against its own element too. The binding is positive where the guest makes the vacancy cheaper to form. The barrier is the path's top over its start. The activation over the host's own atom is the guest's barrier, less that atom's on the same hop and less the binding. An element's reference is its crystal, relaxed in each functional: face-centred cubic Au; body-centred cubic Ta. A rate is (kT/h) exp(−barrier/kT), with that prefactor assumed, for a guest that is already at the start. It ignores the hop back, and so is no rate of diffusion. Neighbours lie within 0.45 Å of the sum of the two covalent radii. Charges and volumes are Bader's, and are null where the program warned of unstable basins at or beside the guest, and for Be, whose charges proved erratic. Moments are Hirshfeld's, and in a host that is otherwise no magnet a small one on the cell alone may be an artefact. atoms_near lists those within 3.6 Å of the guest, by their x, y and z from it in Å. band is at the one k-point, and gives each image's distance of the guest from its start in Å, and its energy in eV. Of the other bands, an unfinished one was usually stopped as too high, so its top is no saddle, and one to no well ends under 0.05 eV below its top. band's_warnings are the program's own codes. estimated_change_at_a_relaxed_volume_eV comes from the pressures and the bulk modulus, and isn't included in any value.", "lab_check": "This sort of host hasn't been checked. In metallic glasses, changes between guests in the main method's mean activation over the host's own atom missed those in measured activation energies of diffusion by 105% of their size.", "known_errors": "Sites differ, and one guest's barriers in one host scatter by a median 60% of their mean. A missed path leaves a barrier too high. Twice as many bowed paths from another seed moved 48 barriers by a mean of 0.000 eV (0.0% of their mean size). Going from the one k-point to the mesh moved 1309 barriers of voids and vacancies by a mean of 0.05 eV (5% of their mean size), and a 3×3×3 mesh then moved 16 voids' barriers by a mean of 0.02 eV (1% of their mean size). VASP's r²SCAN, on the same structures, differed from 23 barriers by a mean of 0.005 eV (0.5% of their mean size). The test of a top's order left 13 voids' barriers unchanged, 12 of them in metallic glasses. Three more, in trial cells of nitrides, gave no comparison, as the repeat found a lower start. No larger cell was tried.", "the_host": {"cells": "3 periodic cells with no surface, chosen from four or five for a low energy and no strong Bragg peak, though so small a cell can be partly ordered or demixed. Learned potentials quenched them from the melt (NEP89, under 1 GPa, at about 100 and 600 K/ps; PET-MAD-S 1.6 at about 300 K/ps), with springs to keep hot anions from pairing. The learned PET-MAD-S 1.6 annealed each briefly and kept whichever of 410 or more local disturbances, swaps of unlike atoms among them, lowered it, and r²SCAN relaxed it to about zero stress. Such a glass can still settle further, and a deposited film can be more porous, less pure or crystalline.", "atoms_in_a_cell": {"N": 36, "O": 20, "Ta": 56}, "in_r²SCAN_without_spin": {"density_g_cm3": 13.16, "one_cell's_rough_bulk_modulus_GPa": 230, "states_at_the_Fermi_level_per_eV_and_atom": 0.28, "mean_Bader_charges_e": {"N": -1.71, "O": -1.29, "Ta": 1.56}}}, "over_the_hops": {"on_Ta_sites": {"substitution_energy_eV": {"count": 4, "mean": {"r²SCAN": 1.97, "PBEsol": 1.99, "RPBE": 1.83}, "r²SCAN's_range": [0.69, 3.52], "r²SCAN's_standard_error": 0.6, "methods'_agreement_beyond_0.05_eV": {"on_each_member's_sign": {"agree": 4, "disagree": 0}, "on_each_pair's_order": {"agree": 6, "disagree": 0}}}, "binding_to_the_vacancy_eV": {"count": 1, "mean": {"r²SCAN": -0.63, "PBEsol": -0.52, "RPBE": -0.63}, "methods'_agreement_beyond_0.05_eV": {"on_each_member's_sign": {"agree": 1, "disagree": 0}}}, "barrier_eV": {"count": 2, "mean": {"r²SCAN": 2.09, "PBEsol": 2.24, "RPBE": 2.08}, "r²SCAN's_range": [2.92], "r²SCAN's_standard_error": 0.83, "methods'_agreement_beyond_0.05_eV": {"on_each_member's_sign": {"agree": 2, "disagree": 0}, "on_each_pair's_order": {"agree": 1, "disagree": 0}}}, "activation_over_the_host's_own_atom_eV": {"count": 1, "mean": {"PBEsol": 0.13, "RPBE": 0.19}, "methods'_agreement_beyond_0.05_eV": {"on_each_member's_sign": {"agree": 1, "disagree": 0}}}}}, "hops": [{"hop": 1, "cell": 1, "between_sites_of": "Ta", "no_binding": "The guest's places with and without the vacancy are 3.6 Å apart, so the difference between two sites would count as binding.", "doubts": ["At the start, the guest lies over 1 Å from its place in the hop of the host's own atom."], "barrier_eV": {"r²SCAN": 2.92, "PBEsol": 3.05, "RPBE": 2.85}, "end_over_start_eV": {"r²SCAN": 2.68, "PBEsol": 2.85, "RPBE": 2.68}, "substitution_energy_eV": {"r²SCAN": 3.52, "PBEsol": 3.34, "RPBE": 3.29}, "barrier_of_the_host's_own_atom_eV": {"r²SCAN": 2.1, "PBEsol": 2.14, "RPBE": 1.8}, "vacancy's_formation_energy_with_no_guest_eV": {"r²SCAN": 0.29, "PBEsol": 0.33, "RPBE": -0.15}, "log10_of_the_hop's_rate_per_s": {"100 °C": {"r²SCAN": -26.5, "PBEsol": -28.4, "RPBE": -25.6, "spread": 2.8}, "400 °C": {"r²SCAN": -8.7, "PBEsol": -9.7, "RPBE": -8.2, "spread": 1.5}}, "in_r²SCAN": {"with_no_vacancy": {"distance_from_the_site_Å": 0.3, "neighbours": {"N": {"count": 2, "shortest_Å": 2.0, "mean_Å": 2.11}, "Ta": {"count": 10, "shortest_Å": 2.88, "mean_Å": 3.15}}, "charge_e": 0.03, "volume_Å³": 17.2, "moment_μB": 0.0}, "at_the_start": {"neighbours": {"O": {"count": 2, "shortest_Å": 2.44, "mean_Å": 2.44}, "Ta": {"count": 5, "shortest_Å": 2.64, "mean_Å": 2.99}}, "charge_e": -0.24, "volume_Å³": 20.7, "moment_μB": 0.0, "atoms_near": "O -1.61 1.72 0.65; O -0.04 -0.63 -2.36; O 2.21 1.22 0.24; Ta 2.00 -0.34 1.69; Ta -0.50 -2.52 0.65; N -1.63 -1.93 -0.93; Ta -1.51 0.35 2.33; N 1.24 -2.44 -0.64; N 0.41 -1.56 2.49; O 0.21 1.25 2.93; O -2.24 1.28 -1.98; O 0.39 2.73 -1.82; Ta -1.32 3.01 -0.88; Ta -2.16 -0.69 -2.57; N -2.40 -1.57 1.97; O 1.97 1.11 -2.71"}, "at_the_top": {"neighbours": {"O": {"count": 2, "shortest_Å": 2.03, "mean_Å": 2.05}, "Ta": {"count": 6, "shortest_Å": 2.79, "mean_Å": 3.18}}, "charge_e": 0.5, "volume_Å³": 17.2, "moment_μB": 0.0, "atoms_near": "O -0.07 -0.90 -1.82; O 0.25 -0.22 2.03; O 2.29 0.93 0.77; O -1.58 1.35 1.63; O 0.48 2.45 -0.96; O -2.20 0.95 -1.18; N -1.57 -2.18 -0.01; Ta 2.05 -0.82 1.71; N 1.35 -2.47 0.26; Ta -1.24 2.65 0.03; Ta -2.23 -1.09 -1.78; O 2.03 0.81 -2.18; Ta -0.18 -3.06 -1.34; Ta 1.70 2.94 0.58; Ta -0.85 -2.90 1.79; Ta -1.42 -0.16 3.21"}, "moving_most_across_the_top": "O, 2.1 Å from the guest", "at_the_end": {"neighbours": {"O": {"count": 3, "shortest_Å": 2.09, "mean_Å": 2.25}, "Ta": {"count": 5, "shortest_Å": 2.83, "mean_Å": 3.1}}, "charge_e": 0.49, "volume_Å³": 17.2, "moment_μB": 0.0}, "jump_Å": 1.07, "neighbours_left_behind": 3, "other_atoms_that_moved_over_1_Å": ["O 2.5", "O 1.2"], "band": [[0.0, 0.0], [0.2, 0.22], [0.2, 0.36], [0.3, 0.22], [0.2, 0.47], [0.2, 0.87], [0.3, 1.47], [0.5, 2.26], [0.7, 2.63], [0.9, 2.8], [1.1, 2.61]], "other_bands'_tops_eV": ["2.80"], "moved_with_spin": false, "rise_in_the_cell's_pressure_from_start_to_top_GPa": 0.48, "estimated_change_at_a_relaxed_volume_eV": {"barrier": 0.02}}, "notes_on_the_results": {"doubts": ["At the end, a host atom lies over 1 Å from its place in the hop of the host's own atom."]}}, {"hop": 2, "cell": 1, "between_sites_of": "Ta", "barrier_eV": {"PBEsol": 1.43, "RPBE": 1.32}, "end_over_start_eV": {"r²SCAN": 0.09, "PBEsol": 0.4, "RPBE": 0.39}, "substitution_energy_eV": {"r²SCAN": 0.69, "PBEsol": 0.74, "RPBE": 0.55}, "binding_to_the_vacancy_eV": {"r²SCAN": -0.63, "PBEsol": -0.52, "RPBE": -0.63}, "activation_over_the_host's_own_atom_eV": {"PBEsol": 0.13, "RPBE": 0.19}, "barrier_of_the_host's_own_atom_eV": {"r²SCAN": 1.73, "PBEsol": 1.81, "RPBE": 1.76}, "vacancy's_formation_energy_with_no_guest_eV": {"r²SCAN": 1.15, "PBEsol": 1.38, "RPBE": 0.66}, "log10_of_the_hop's_rate_per_s": {"100 °C": {"r²SCAN": -4.2, "PBEsol": -6.4, "RPBE": -4.9, "spread": 2.2}, "400 °C": {"r²SCAN": 3.7, "PBEsol": 2.4, "RPBE": 3.3, "spread": 1.3}}, "in_r²SCAN": {"with_no_vacancy": {"distance_from_the_site_Å": 0.5, "neighbours": {"N": {"count": 1, "shortest_Å": 2.4, "mean_Å": 2.4}, "Ta": {"count": 10, "shortest_Å": 2.66, "mean_Å": 2.99}}, "charge_e": -0.93, "volume_Å³": 20.2, "moment_μB": 0.0}, "at_the_start": {"neighbours": {"N": {"count": 1, "shortest_Å": 2.3, "mean_Å": 2.3}, "Ta": {"count": 10, "shortest_Å": 2.7, "mean_Å": 2.99}}, "charge_e": -0.88, "volume_Å³": 20.0, "moment_μB": 0.0, "atoms_near": "N 1.07 2.04 0.07; N -2.16 1.17 0.76; Ta -0.88 -2.55 -0.12; Ta 1.76 1.13 1.84; Ta 2.13 -1.56 1.07; Ta 2.53 0.86 -1.03; Ta -0.89 0.34 -2.76; N -0.53 -1.67 -2.36; N -1.85 -1.66 1.61; Ta -2.93 -0.67 0.05; Ta 1.46 -1.57 -2.10; Ta -1.61 0.35 2.59; O 1.27 -2.77 -0.44; Ta 0.10 2.76 -1.63; N -2.82 0.00 -1.88; Ta -0.13 -2.23 2.63"}, "at_the_top": {"neighbours": {"N": {"count": 2, "shortest_Å": 2.23, "mean_Å": 2.25}, "Ta": {"count": 7, "shortest_Å": 2.57, "mean_Å": 3.19}}, "charge_e": -0.42, "volume_Å³": 23.4, "moment_μB": 0.0, "atoms_near": "N -2.17 0.26 -0.42; N 1.28 1.25 -1.40; Ta 2.21 -0.22 1.29; Ta -2.03 -0.85 1.63; N -1.70 -2.57 0.44; Ta 2.59 -0.14 -1.99; Ta 0.07 1.98 -2.79; Ta -2.83 -1.60 -1.09; N 1.93 -2.21 1.82; Ta 0.52 0.47 3.38; Ta 0.00 -3.14 1.48; N -0.58 -1.65 3.06"}, "moving_most_across_the_top": "the guest", "at_the_end": {"neighbours": {"N": {"count": 1, "shortest_Å": 2.19, "mean_Å": 2.19}, "Ta": {"count": 6, "shortest_Å": 2.64, "mean_Å": 2.85}}, "charge_e": -0.52, "volume_Å³": 20.3, "moment_μB": 0.0}, "jump_Å": 2.82, "neighbours_left_behind": 9, "other_atoms_that_moved_over_1_Å": [], "band": [[0.0, 0.0], [0.1], [0.4, 0.51], [0.8, 0.89], [1.4, 1.23], [2.0, 0.84], [2.4, 0.47], [2.6, 0.46], [2.7, 0.29], [2.8, 0.24], [2.8, 0.1]], "other_bands'_tops_eV": ["1.24"], "moved_with_spin": false, "rise_in_the_cell's_pressure_from_start_to_top_GPa": 0.96, "estimated_change_at_a_relaxed_volume_eV": {"barrier": -0.01}}}, {"hop": 3, "cell": 2, "between_sites_of": "Ta", "no_barrier": "From both sites the guest relaxed to within 1 Å of one place, so it makes no hop between them.", "no_binding": "The guest's places with and without the vacancy are 1.8 Å apart, so the difference between two sites might count as binding.", "substitution_energy_eV": {"r²SCAN": 2.14, "PBEsol": 2.08, "RPBE": 1.83}, "barrier_of_the_host's_own_atom_eV": {"r²SCAN": 0.73, "PBEsol": 0.62, "RPBE": 0.75}, "vacancy's_formation_energy_with_no_guest_eV": {"r²SCAN": 0.76, "PBEsol": 0.92, "RPBE": 0.44}, "in_r²SCAN": {"with_no_vacancy": {"distance_from_the_site_Å": 0.4, "neighbours": {"N": {"count": 2, "shortest_Å": 2.14, "mean_Å": 2.31}, "Ta": {"count": 8, "shortest_Å": 2.59, "mean_Å": 2.89}}, "charge_e": -0.73, "volume_Å³": 18.8, "moment_μB": 0.0}, "at_the_start": {"neighbours": {"N": {"count": 2, "shortest_Å": 2.18, "mean_Å": 2.28}, "Ta": {"count": 5, "shortest_Å": 2.74, "mean_Å": 2.92}}, "charge_e": -0.28, "volume_Å³": 20.1, "moment_μB": 0.0}}}, {"hop": 4, "cell": 3, "between_sites_of": "Ta", "no_barrier": "From both sites the guest relaxed to within 1 Å of one place, so it makes no hop between them.", "no_binding": "The guest's places with and without the vacancy are 1.3 Å apart, so the difference between two sites might count as binding.", "doubts": ["Some of these results are doubtful; see the notes after them."], "substitution_energy_eV": {"r²SCAN": 1.52, "PBEsol": 1.78, "RPBE": 1.63}, "barrier_of_the_host's_own_atom_eV": {"r²SCAN": 1.41, "PBEsol": 1.34, "RPBE": 1.49}, "vacancy's_formation_energy_with_no_guest_eV": {"r²SCAN": -0.07, "PBEsol": 0.82, "RPBE": -0.15}, "in_r²SCAN": {"with_no_vacancy": {"distance_from_the_site_Å": 0.4, "neighbours": {"Ta": {"count": 8, "shortest_Å": 2.65, "mean_Å": 2.83}}, "charge_e": -1.12, "volume_Å³": 20.3, "moment_μB": 0.0}, "at_the_start": {"neighbours": {"N": {"count": 1, "shortest_Å": 2.29, "mean_Å": 2.29}, "Ta": {"count": 7, "shortest_Å": 2.78, "mean_Å": 2.96}}, "charge_e": -0.69, "volume_Å³": 22.2, "moment_μB": 0.0, "atoms_near": "N 1.70 1.53 0.01; N -0.17 -0.84 -2.53; Ta -0.69 -2.36 -1.31; Ta -1.74 0.93 1.97; Ta 1.18 1.68 1.96; O -1.40 -1.23 2.16; Ta -2.30 0.13 -1.70; Ta 0.77 -1.61 2.30; O 1.65 -2.40 0.42; Ta -2.62 -1.76 0.50; N -3.18 0.22 0.32; Ta 1.31 2.52 -1.70; N -0.17 3.44 -0.58; N -0.14 0.86 3.40"}}, "notes_on_the_results": {"doubts": ["At the start, a host atom lies over 1 Å from its place in the hop of the host's own atom."]}}], "run_times": ["r²SCAN relaxations and elastic bands in our DFT code, for a hop into a vacancy, 4 runs (111 atoms): 40 to 63 s each on one H200.", "searches for lower electronic states, and single points in r²SCAN, PBEsol and RPBE, in our DFT code, 6 runs (111 to 112 atoms): 53 to 161 s each on one H200.", "a search for paths on the learned potential PET-MAD-S 1.6, 4 runs (111 atoms): 60 to 1,047 s each on 4 vCPUs (AMD EPYC).", "r²SCAN relaxations and elastic bands in our DFT code, for a hop into a vacancy, 4 runs (111 atoms): 39 to 324 s each on one H100.", "searches for lower electronic states, and single points in r²SCAN, PBEsol and RPBE, in our DFT code, 9 runs (111 to 112 atoms): 48 to 135 s each on one H100.", "r²SCAN relaxations in our DFT code, of a guest on the host's site, 4 runs (112 atoms): 392 to 1,514 s each on 8 vCPUs (Intel Xeon).", "r²SCAN relaxation of an element's crystal in our DFT code, 2 runs (1 atoms): 17 to 19 s each on 8 vCPUs (AMD EPYC, Intel Xeon).", "PBEsol relaxation of an element's crystal in our DFT code, 2 runs (1 atoms): 13 to 14 s each on 8 vCPUs (AMD EPYC, Intel Xeon).", "RPBE relaxation of an element's crystal in our DFT code, 2 runs (1 atoms): 12 to 14 s each on 8 vCPUs (AMD EPYC, Intel Xeon)."]}